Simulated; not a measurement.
{"formula": "Ba2PdGa3Al4", "space_group": "P-4m2", "property": "plasma frequency and Fermi velocity", "method": {"name": "r²SCAN", "program": "The DFT code and BoltzTraP2 26.3.1", "known_error": "In our tests on 28 metals, its plasma frequencies missed the measured ones by 13% in the median and were mostly too high, most of all in the magnets Fe and FeSn, at 1.7 and 2.6 times the measured."}, "notes": ["BoltzTraP2 interpolated the bands from 3927 irreducible k-points. The sums over the Fermi surface are at 300 K, without spin–orbit coupling. The plasma frequency is Drude's, unscreened. All electrons are taken to have one mean free path λ, which isn't calculated. Correlations that make electrons heavier are left out."], "structure": {"cell": {"a": 4.51, "c": 10.982}, "sites": [["Ba", "2g", 0, 0.5, 0.2472], ["Pd", "1a", 0, 0, 0], ["Ga", "1b", 0.5, 0.5, 0], ["Ga", "2g", 0, 0.5, 0.6348], ["Al", "1c", 0.5, 0.5, 0.5], ["Al", "1d", 0, 0, 0.5], ["Al", "2g", 0, 0.5, 0.8849]], "relaxed_in": "r²SCAN", "starting_structure": "a calculated one from the Alexandria database"}, "values": {"plasma_frequency_eV": 3.74, "rms_fermi_velocity_1e5_m_per_s": 4.99, "resistivity_times_mean_free_path_1e-16_ohm_m2": 19.9, "lowest_plasma_frequency_eV": 2.84, "highest_plasma_frequency_eV": 4.11, "resistivity_times_mean_free_path_along_best_axis_1e-16_ohm_m2": 16.4, "resistivity_times_mean_free_path_along_worst_axis_1e-16_ohm_m2": 34.3}, "ground_state": {"method": "r²SCAN", "program": "dft", "energy_above_hull_meV_per_atom": 67, "magnetic_order": "none"}, "notes_on_the_results": {"notes": ["The plasma frequency is 4.11 eV in the ab plane and 2.84 along c, with a root mean square of 3.74. On their own k-mesh, these sums have 0.48 states per eV and atom at the Fermi level.", "The resistivity times λ is 16.4 × 10⁻¹⁶ Ω m² in the ab plane and 34.3 along c, with a harmonic mean of 19.9."]}, "run_times": {"this_property": ["r²SCAN single point with band energies (10 atoms, 196 k-points, bands at 42 k-points): 33 s on 4 vCPUs (Intel Xeon).", "r²SCAN single point with band energies, 11 runs (10 atoms, 196 k-points): from 7 s (bands at 105 k-points) to 2.6 min (bands at 1,507 k-points) on 16 vCPUs, summing to 6.7 min.", "BoltzTraP2, band interpolation and Boltzmann transport, 5 runs (10 atoms, 5 bands): from 4 s (42 irreducible k-points) to 16 s (1,507 irreducible k-points) on 4 vCPUs (AMD EPYC), summing to 33 s.", "BoltzTraP2, band interpolation and Boltzmann transport (10 atoms, 5 bands, 3,927 irreducible k-points): 71 s on 32 vCPUs (AMD EPYC).", "Together these used 2.5 vCPU-hours."]}}